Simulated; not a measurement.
{"formula": "ZrV2", "space_group": "P6_3/mmc", "property": "phonon-limited electrical resistivity", "method": {"name": "An attempt at harmonic phonons and their coupling to each spin's electrons by linear response in PBEsol, without spin–orbit coupling", "program": "dft", "known_error": "It leaves out magnons and disorder of the spins, and in our tests it gave 0.24 to 0.79 times the measured resistivities of seven magnets that are ordered at 300 K, and Fe's current a polarisation of 21%, against 77% measured in a film (arXiv:2412.20531)."}, "notes": ["It's in PBEsol since we don't run r²SCAN's linear response on magnets.", "The remaining notes are on the crystal's structure and ground state.", "r²SCAN can give a metal moments that are too large, or that the real one lacks, and can choose the wrong order."], "caution": "The crystal's structure or ground state is in some doubt; see the notes after the results.", "structure": {"cell": {"a": 5.211, "c": 8.685}, "sites": [["Zr", "4f", "1/3", "2/3", 0.0649], ["V", "2a", 0, 0, 0], ["V", "6h", 0.8329, 0.6658, 0.25]], "relaxed_in": "r²SCAN", "starting_structure": "a calculated one from the Materials Project"}, "values": {"resistivity_300K_microohm_cm": null}, "ground_state": {"method": "r²SCAN", "program": "dft", "energy_above_hull_meV_per_atom": 48, "magnetic_order": "ferrimagnetic", "kind_of_order_is_decided_in_this_method": false}, "notes_on_the_results": {"notes": ["No value is given. PBEsol loses its moments, so the response would be of another state than the ground state's. Either state may be the real one.", "The remaining notes are on the crystal's structure and ground state.", "The magnetic order is undecided, since the lowest states are too close to rank with confidence."]}, "run_times": {"this_property": ["PBEsol single point, 3 runs (12 atoms): from 9 s (75 k-points, spin-polarised) to 29 s (600 k-points, spin-polarised) on 4 vCPUs (AMD EPYC), summing to 51 s.", "PBEsol relaxation (12 atoms, 245 k-points, 7 steps): 17 s on 4 vCPUs (AMD EPYC).", "Together these used 4.5 vCPU-minutes."]}}